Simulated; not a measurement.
{"material": "amorphous Al₂Ti₂O₇ on SiGe", "family": "amorphous insulators on silicon, germanium and other cubic channels", "design": {"channel": "SiGe", "host": "Al", "guest": "Ti", "share": 0.5, "nitrogen": 0}, "what": "one periodic stack of amorphous Al₂Ti₂O₇ and SiGe(001), with two interfaces", "formula": "Al24Ti24Ge44O100Si44", "method": "A stack is periodic, with two abrupt interfaces on SiGe(001), and has no native oxide, interlayer, hydrogen or fixed charge. The insulator has just enough extra anions to take the electrons of the faces' cut bonds. The channel is an unstrained, ordered cell of eight atoms, and not a random alloy. The insulator was melted and quenched between the faces by the learned potential PET-MAD, with every mass set to 25 u, under restraints that keep the channel whole, its back bonds free of anions, the anions apart and the film unpolarised. Then r²SCAN relaxed it for up to about eight steps at one k-point, with the channel's inner planes held, and lined up the two sides by the potentials at their atoms. The insulator's edges are medians over 6 cells of the glass alone, which PET-MAD quenched and r²SCAN relaxed. They are from PBE0 with 1/ε∞ of exact exchange, in one snapshot of PET-MAD's zero-point and 300 K vibrations. The channel's edges are HSE06's at r²SCAN's lattice, with the valence edge raised as spin–orbit coupling raises r²SCAN's. The code is our DFT code, but for the channel's lattice and spin–orbit shift and the glass's ε∞, which are VASP's.", "check_against_measurements": {"summary": "This method failed its check, against internal photoemission from one group on 12 channels and photoemission from seven groups on silicon. Between channels, a change in the insulator's conduction edge over the channel's valence edge was 0.68 eV off (root mean square), where 0.5 was allowed and predicting no change gives 0.70. A change of insulator was 0.69 eV off for electrons, against 0.64, and 0.87 for holes, against 0.92. Without silica, both were about twice as far off as predicting no change. Against internal photoemission, the conduction edges of insulators other than silica lay 0.5 eV too low on silicon, on average, and 0.5 eV too high on germanium. Barriers for holes were 0.7 eV too high on average, and Al₂O₃'s and HfO₂'s on silicon 0.9 to 2.3 eV too high. Nine of the alloy channels weren't compared, SiGe among them. The channel's gap, which the barrier for electrons subtracts, is unchecked, as are the density, the permittivity and the bonds.", "properties": {}}, "caveats": ["The potential feels no long-range field, and it sets where the ions near the interface end up, and so the interface's dipole. Melting eight pairs again in r²SCAN moved their mean barriers by up to 0.7 eV, and the standard errors leave that out.", "A stack has a gap if r²SCAN gives it over 0.3 eV at its one k-point. The others are averaged in, and the mean is unsound if they are the majority.", "By our own rule, a cell is partly crystallised if its cations' strongest Bragg peak is over half a perfect crystal's. Glassy ones have 0.15 to 0.4 of it, and some lie between.", "The hybrid's gaps of these glasses can miss those of real films by about 2 eV either way. Silica's is 9.9 eV against a measured 8.9 (Afanas'ev and Stesmans, 2000)."], "this_stack": {"electron_barrier_ev": 0.894, "hole_barrier_ev": 3.794, "r2scan_gap_at_one_k_point_ev": 0.051}, "mean_of_all_stacks": {"electron_barrier_ev": 1.035, "hole_barrier_ev": 3.654, "percent_with_a_gap": 80.0}, "partly_crystallised": false, "strongest_bragg_peak_of_the_cations": 0.265, "mean_atom_of_the_channel_faces": {"bonds_to_insulator_anions": 2.062, "bonds_to_insulator_cations": 0.0, "bonds_along_the_face": 0.0, "share_with_under_four_bonds": 0.0}, "largest_force_left_ev_angstrom": 0.088, "quench_ps": 14.7, "structure_from_learned_potential": {"lattice_angstrom": [[11.106, 0.0, 0.0], [0.0, 11.106, 0.0], [0.0, 0.0, 30.992]], "sites_fractional": [["Si", 0.0315, 0.0247, 0.4493], ["Ge", 0.2328, 0.2321, 0.4399], ["Si", 0.9814, 0.4684, 0.4502], ["Ge", 0.2746, 0.7743, 0.4521], ["Si", 0.4805, 0.9858, 0.4611], ["Ge", 0.7706, 0.273, 0.4388], ["Si", 0.5207, 0.5641, 0.4775], ["Ge", 0.737, 0.7318, 0.4467], ["Si", 0.1155, 0.3754, 0.4005], ["Ge", 0.3936, 0.1201, 0.4054], ["Si", 0.1275, 0.8775, 0.4054], ["Ge", 0.3938, 0.6198, 0.4121], ["Si", 0.6093, 0.39, 0.4063], ["Ge", 0.8878, 0.1202, 0.4017], ["Si", 0.6137, 0.8781, 0.4087], ["Ge", 0.8857, 0.6192, 0.4047], ["Si", 0.0023, 0.2484, 0.356], ["Ge", 0.2524, 0.0021, 0.3598], ["Si", 0.0062, 0.7506, 0.3604], ["Ge", 0.2529, 0.5052, 0.3621], ["Si", 0.5096, 0.2529, 0.3598], ["Ge", 0.7443, 0.9982, 0.3611], ["Si", 0.5025, 0.749, 0.3613], ["Ge", 0.7453, 0.5, 0.3597], ["Si", 0.1223, 0.125, 0.3136], ["Ge", 0.3778, 0.375, 0.3136], ["Si", 0.1223, 0.625, 0.3136], ["Ge", 0.3778, 0.875, 0.3136], ["Si", 0.6223, 0.125, 0.3136], ["Ge", 0.8778, 0.375, 0.3136], ["Si", 0.6223, 0.625, 0.3136], ["Ge", 0.8778, 0.875, 0.3136], ["Si", 0.0027, 0.0, 0.2688], ["Ge", 0.2472, 0.25, 0.2688], ["Si", 0.0027, 0.5, 0.2688], ["Ge", 0.2472, 0.75, 0.2688], ["Si", 0.5027, 0.0, 0.2688], ["Ge", 0.7472, 0.25, 0.2688], ["Si", 0.5027, 0.5, 0.2688], ["Ge", 0.7472, 0.75, 0.2688], ["Si", 0.1223, 0.375, 0.224], ["Ge", 0.3778, 0.125, 0.224], ["Si", 0.1223, 0.875, 0.224], ["Ge", 0.3778, 0.625, 0.224], ["Si", 0.6223, 0.375, 0.224], ["Ge", 0.8778, 0.125, 0.224], ["Si", 0.6223, 0.875, 0.224], ["Ge", 0.8778, 0.625, 0.224], ["Si", 0.0027, 0.25, 0.1792], ["Ge", 0.2472, 0.0, 0.1792], ["Si", 0.0027, 0.75, 0.1792], ["Ge", 0.2472, 0.5, 0.1792], ["Si", 0.5027, 0.25, 0.1792], ["Ge", 0.7472, 0.0, 0.1792], ["Si", 0.5027, 0.75, 0.1792], ["Ge", 0.7472, 0.5, 0.1792], ["Si", 0.1223, 0.125, 0.1344], ["Ge", 0.3778, 0.375, 0.1344], ["Si", 0.1223, 0.625, 0.1344], ["Ge", 0.3778, 0.875, 0.1344], ["Si", 0.6223, 0.125, 0.1344], ["Ge", 0.8778, 0.375, 0.1344], ["Si", 0.6223, 0.625, 0.1344], ["Ge", 0.8778, 0.875, 0.1344], ["Si", 0.9951, 0.0092, 0.0904], ["Ge", 0.2551, 0.2398, 0.0897], ["Si", 0.0059, 0.4958, 0.0884], ["Ge", 0.2455, 0.7488, 0.0886], ["Si", 0.5039, 0.0005, 0.0893], ["Ge", 0.7465, 0.2523, 0.0874], ["Si", 0.4922, 0.5128, 0.0904], ["Ge", 0.7521, 0.7447, 0.0919], ["Si", 0.1295, 0.3636, 0.0466], ["Ge", 0.3817, 0.1154, 0.041], ["Si", 0.1127, 0.8788, 0.0499], ["Ge", 0.3752, 0.6341, 0.039], ["Si", 0.61, 0.3855, 0.0495], ["Ge", 0.8819, 0.1333, 0.04], ["Si", 0.6315, 0.8741, 0.0497], ["Ge", 0.8788, 0.624, 0.0454], ["Si", 0.0435, 0.222, 0.9977], ["Ge", 0.2337, 0.9875, 0.9991], ["Si", 0.9747, 0.7789, 0.0059], ["Ge", 0.2634, 0.472, 0.9982], ["Si", 0.4833, 0.2763, 0.004], ["Ge", 0.7631, 0.9823, 0.9997], ["Si", 0.5234, 0.7585, 0.0009], ["Ge", 0.7244, 0.5195, 0.0031], ["O", 0.4835, 0.1204, 0.725], ["O", 0.3445, 0.7584, 0.8042], ["O", 0.6803, 0.4381, 0.6183], ["O", 0.4838, 0.5309, 0.5897], ["Ti", 0.369, 0.9811, 0.7154], ["Al", 0.3145, 0.7754, 0.6536], ["O", 0.5825, 0.7686, 0.8132], ["O", 0.9834, 0.9597, 0.6943], ["O", 0.5021, 0.4092, 0.6853], ["O", 0.3149, 0.2599, 0.6462], ["O", 0.3635, 0.6263, 0.6688], ["Ti", 0.8201, 0.5001, 0.5892], ["O", 0.1108, 0.448, 0.7096], ["Al", 0.1572, 0.7933, 0.5859], ["O", 0.1894, 0.4852, 0.9476], ["O", 0.6307, 0.8102, 0.5796], ["Al", 0.5648, 0.9275, 0.9176], ["O", 0.669, 0.2347, 0.5688], ["O", 0.3806, 0.2422, 0.8514], ["Al", 0.4496, 0.8603, 0.8272], ["Ti", 0.7375, 0.2869, 0.8239], ["O", 0.0541, 0.7095, 0.9698], ["O", 0.019, 0.126, 0.7796], ["O", 0.6175, 0.1793, 0.8085], ["O", 0.4244, 0.6692, 0.9358], ["O", 0.8771, 0.9144, 0.5754], ["Ti", 0.2389, 0.6325, 0.828], ["O", 0.6223, 0.6498, 0.9808], ["Al", 0.7745, 0.6529, 0.6856], ["Al", 0.439, 0.2543, 0.6918], ["Ti", 0.0094, 0.2721, 0.8152], ["Al", 0.1917, 0.1753, 0.7495], ["O", 0.1532, 0.8041, 0.6442], ["O", 0.3709, 0.8947, 0.4717], ["O", 0.8755, 0.5452, 0.6492], ["Ti", 0.9023, 0.0345, 0.8015], ["O", 0.4797, 0.0082, 0.8121], ["O", 0.0251, 0.4488, 0.8049], ["Ti", 0.9452, 0.542, 0.8439], ["O", 0.9429, 0.172, 0.554], ["Ti", 0.2615, 0.1214, 0.618], ["Al", 0.6429, 0.1654, 0.9249], ["O", 0.3151, 0.7451, 0.5927], ["O", 0.7498, 0.0186, 0.7603], ["O", 0.1331, 0.9392, 0.5665], ["O", 0.5772, 0.2289, 0.9693], ["O", 0.116, 0.3004, 0.8713], ["O", 0.1324, 0.1113, 0.9851], ["O", 0.272, 0.4866, 0.8459], ["Ti", 0.0812, 0.6613, 0.9153], ["O", 0.9228, 0.8721, 0.7697], ["O", 0.7967, 0.8685, 0.8409], ["O", 0.2893, 0.3039, 0.4871], ["Al", 0.3361, 0.7935, 0.9201], ["Ti", 0.6006, 0.8638, 0.6341], ["O", 0.5286, 0.0459, 0.5065], ["Al", 0.5749, 0.6558, 0.9236], ["Ti", 0.9572, 0.805, 0.8234], ["Al", 0.4907, 0.1388, 0.8441], ["O", 0.5486, 0.0752, 0.8932], ["O", 0.6548, 0.5668, 0.8878], ["O", 0.0486, 0.5189, 0.4917], ["Al", 0.0911, 0.3821, 0.9193], ["Al", 0.9977, 0.1039, 0.6692], ["Ti", 0.5107, 0.579, 0.6805], ["O", 0.927, 0.381, 0.5758], ["Al", 0.5909, 0.7679, 0.7545], ["O", 0.6987, 0.0226, 0.9478], ["O", 0.0849, 0.1226, 0.6203], ["O", 0.8423, 0.4173, 0.8596], ["O", 0.2227, 0.7189, 0.5021], ["O", 0.7427, 0.2015, 0.49], ["Al", 0.0376, 0.2651, 0.5909], ["Ti", 0.0833, 0.5705, 0.7504], ["O", 0.731, 0.4341, 0.5395], ["O", 0.5212, 0.9047, 0.7435], ["O", 0.7738, 0.8046, 0.4958], ["O", 0.6857, 0.5203, 0.7058], ["O", 0.0748, 0.6647, 0.8133], ["O", 0.6083, 0.2232, 0.6665], ["Ti", 0.3872, 0.6282, 0.5585], ["O", 0.1738, 0.27, 0.7955], ["Al", 0.5826, 0.0507, 0.7652], ["Al", 0.3412, 0.7022, 0.7477], ["O", 0.8612, 0.3083, 0.7802], ["O", 0.2649, 0.0357, 0.7534], ["Ti", 0.7826, 0.4372, 0.7497], ["O", 0.8834, 0.3686, 0.4676], ["Al", 0.2552, 0.3251, 0.841], ["O", 0.6762, 0.4194, 0.7945], ["O", 0.38, 0.0689, 0.581], ["O", 0.1897, 0.2707, 0.5692], ["Ti", 0.9552, 0.4301, 0.6791], ["Ti", 0.7764, 0.7975, 0.5531], ["Al", 0.1875, 0.3175, 0.682], ["O", 0.8291, 0.6435, 0.8206], ["O", 0.822, 0.6494, 0.5699], ["O", 0.4312, 0.8717, 0.8836], ["O", 0.2629, 0.5136, 0.5455], ["O", 0.2914, 0.0324, 0.6651], ["O", 0.9104, 0.5353, 0.7343], ["O", 0.5037, 0.8708, 0.9675], ["O", 0.02, 0.5121, 0.8983], ["O", 0.6303, 0.6964, 0.6592], ["O", 0.2215, 0.7153, 0.887], ["Ti", 0.8216, 0.9008, 0.7176], ["Ti", 0.7125, 0.7379, 0.8496], ["O", 0.0626, 0.3507, 0.642], ["O", 0.4532, 0.2806, 0.5636], ["Ti", 0.9924, 0.0059, 0.5511], ["O", 0.0814, 0.7055, 0.7224], ["O", 0.0932, 0.1951, 0.7035], ["O", 0.2996, 0.2801, 0.7232], ["O", 0.3798, 0.3645, 0.985], ["Al", 0.6637, 0.3731, 0.6704], ["O", 0.2497, 0.5836, 0.7669], ["O", 0.8158, 0.3459, 0.6966], ["O", 0.8738, 0.8685, 0.9859], ["O", 0.1307, 0.1252, 0.4641], ["O", 0.2576, 0.8922, 0.9547], ["O", 0.4511, 0.8653, 0.6509], ["O", 0.645, 0.7915, 0.9033], ["O", 0.0729, 0.674, 0.5689], ["O", 0.658, 0.6011, 0.4669], ["O", 0.975, 0.9737, 0.4938], ["O", 0.6821, 0.284, 0.8891], ["Al", 0.7044, 0.1042, 0.6484], ["O", 0.8728, 0.1671, 0.8394], ["O", 0.7347, 0.7552, 0.7338], ["O", 0.8548, 0.1422, 0.6514], ["O", 0.8821, 0.7695, 0.6772], ["O", 0.7043, 0.9542, 0.6753], ["O", 0.769, 0.4515, 0.9554], ["Al", 0.1345, 0.6056, 0.5249], ["Al", 0.036, 0.8098, 0.6818], ["Ti", 0.5262, 0.113, 0.5617], ["O", 0.0081, 0.2982, 0.9559], ["Ti", 0.3076, 0.3473, 0.5405], ["O", 0.3049, 0.8179, 0.7124], ["O", 0.9637, 0.7208, 0.8828], ["O", 0.5055, 0.4457, 0.509], ["O", 0.0095, 0.9469, 0.839], ["Al", 0.7327, 0.4335, 0.9015], ["O", 0.4922, 0.6525, 0.7378], ["Ti", 0.5783, 0.4015, 0.5635], ["O", 0.4695, 0.6702, 0.5104], ["O", 0.6128, 0.0349, 0.6066], ["Ti", 0.8042, 0.2726, 0.5367]]}, "structure_after_r2scan": {"lattice_angstrom": [[11.106, 0.0, 0.0], [0.0, 11.106, 0.0], [0.0, 0.0, 30.992]], "sites_fractional": [["Si", 0.0268, 0.0249, 0.446], ["Ge", 0.2274, 0.2339, 0.4384], ["Si", 0.9802, 0.4737, 0.4453], ["Ge", 0.2703, 0.7749, 0.4501], ["Si", 0.4754, 0.9869, 0.4582], ["Ge", 0.7694, 0.2754, 0.437], ["Si", 0.5172, 0.5631, 0.4717], ["Ge", 0.7325, 0.7347, 0.4434], ["Si", 0.1151, 0.376, 0.3986], ["Ge", 0.3897, 0.1249, 0.4051], ["Si", 0.1249, 0.8771, 0.404], ["Ge", 0.3871, 0.6222, 0.4102], ["Si", 0.6084, 0.3873, 0.4048], ["Ge", 0.883, 0.1222, 0.4002], ["Si", 0.6109, 0.8802, 0.4075], ["Ge", 0.8833, 0.6253, 0.4028], ["Si", 0.0012, 0.248, 0.3551], ["Ge", 0.252, 0.002, 0.3594], ["Si", 0.0056, 0.7518, 0.3587], ["Ge", 0.2523, 0.5042, 0.3604], ["Si", 0.5079, 0.2523, 0.3586], ["Ge", 0.7428, 0.9973, 0.3598], ["Si", 0.5009, 0.7494, 0.3603], ["Ge", 0.745, 0.4996, 0.359], ["Si", 0.1223, 0.125, 0.3136], ["Ge", 0.3778, 0.375, 0.3136], ["Si", 0.1223, 0.625, 0.3136], ["Ge", 0.3778, 0.875, 0.3136], ["Si", 0.6223, 0.125, 0.3136], ["Ge", 0.8778, 0.375, 0.3136], ["Si", 0.6223, 0.625, 0.3136], ["Ge", 0.8778, 0.875, 0.3136], ["Si", 0.0027, 0.0, 0.2688], ["Ge", 0.2472, 0.25, 0.2688], ["Si", 0.0027, 0.5, 0.2688], ["Ge", 0.2472, 0.75, 0.2688], ["Si", 0.5027, 0.0, 0.2688], ["Ge", 0.7472, 0.25, 0.2688], ["Si", 0.5027, 0.5, 0.2688], ["Ge", 0.7472, 0.75, 0.2688], ["Si", 0.1223, 0.375, 0.224], ["Ge", 0.3778, 0.125, 0.224], ["Si", 0.1223, 0.875, 0.224], ["Ge", 0.3778, 0.625, 0.224], ["Si", 0.6223, 0.375, 0.224], ["Ge", 0.8778, 0.125, 0.224], ["Si", 0.6223, 0.875, 0.224], ["Ge", 0.8778, 0.625, 0.224], ["Si", 0.0027, 0.25, 0.1792], ["Ge", 0.2472, 0.0, 0.1792], ["Si", 0.0027, 0.75, 0.1792], ["Ge", 0.2472, 0.5, 0.1792], ["Si", 0.5027, 0.25, 0.1792], ["Ge", 0.7472, 0.0, 0.1792], ["Si", 0.5027, 0.75, 0.1792], ["Ge", 0.7472, 0.5, 0.1792], ["Si", 0.1223, 0.125, 0.1344], ["Ge", 0.3778, 0.375, 0.1344], ["Si", 0.1223, 0.625, 0.1344], ["Ge", 0.3778, 0.875, 0.1344], ["Si", 0.6223, 0.125, 0.1344], ["Ge", 0.8778, 0.375, 0.1344], ["Si", 0.6223, 0.625, 0.1344], ["Ge", 0.8778, 0.875, 0.1344], ["Si", 0.994, 0.0088, 0.09], ["Ge", 0.2537, 0.2412, 0.0891], ["Si", 0.0041, 0.4963, 0.0881], ["Ge", 0.2435, 0.7498, 0.0885], ["Si", 0.5022, 0.002, 0.089], ["Ge", 0.745, 0.2531, 0.0873], ["Si", 0.4917, 0.5123, 0.0898], ["Ge", 0.7521, 0.7447, 0.0917], ["Si", 0.126, 0.3636, 0.0454], ["Ge", 0.3791, 0.1157, 0.0393], ["Si", 0.1099, 0.8779, 0.0488], ["Ge", 0.3714, 0.6346, 0.0381], ["Si", 0.6065, 0.3831, 0.048], ["Ge", 0.8778, 0.1321, 0.0391], ["Si", 0.6305, 0.8743, 0.0496], ["Ge", 0.8766, 0.6232, 0.0436], ["Si", 0.0398, 0.2195, 0.9976], ["Ge", 0.2283, 0.9879, 0.9982], ["Si", 0.9711, 0.7799, 0.0044], ["Ge", 0.2593, 0.4722, 0.9971], ["Si", 0.4768, 0.2787, 0.0018], ["Ge", 0.7612, 0.9786, 0.9991], ["Si", 0.523, 0.7567, 0.0023], ["Ge", 0.7206, 0.5166, 0.0022], ["O", 0.4758, 0.1203, 0.7243], ["O", 0.3337, 0.7619, 0.8033], ["O", 0.6678, 0.4352, 0.6159], ["O", 0.4758, 0.5316, 0.581], ["Ti", 0.361, 0.9813, 0.7152], ["Al", 0.3084, 0.7729, 0.6512], ["O", 0.5734, 0.7697, 0.8123], ["O", 0.9723, 0.9581, 0.6928], ["O", 0.4936, 0.4074, 0.6853], ["O", 0.3059, 0.2628, 0.6452], ["O", 0.3623, 0.6244, 0.6643], ["Ti", 0.8084, 0.4948, 0.5882], ["O", 0.1022, 0.4472, 0.7082], ["Al", 0.1485, 0.7929, 0.5845], ["O", 0.1788, 0.4878, 0.9459], ["O", 0.6182, 0.8052, 0.5781], ["Al", 0.5579, 0.9246, 0.9179], ["O", 0.6563, 0.228, 0.5665], ["O", 0.3754, 0.2407, 0.8489], ["Al", 0.44, 0.8599, 0.8277], ["Ti", 0.7312, 0.285, 0.8225], ["O", 0.0509, 0.7127, 0.9673], ["O", 0.0173, 0.1242, 0.7784], ["O", 0.6115, 0.1745, 0.8071], ["O", 0.4137, 0.6601, 0.9309], ["O", 0.8642, 0.9076, 0.572], ["Ti", 0.2286, 0.6318, 0.8272], ["O", 0.6154, 0.6478, 0.9797], ["Al", 0.7676, 0.6498, 0.6854], ["Al", 0.4294, 0.254, 0.6923], ["Ti", 0.0035, 0.2735, 0.8155], ["Al", 0.1778, 0.171, 0.7497], ["O", 0.1456, 0.8042, 0.6425], ["O", 0.3656, 0.896, 0.4684], ["O", 0.8657, 0.5422, 0.647], ["Ti", 0.9027, 0.0314, 0.801], ["O", 0.4708, 0.0062, 0.8107], ["O", 0.0156, 0.4467, 0.8043], ["Ti", 0.9378, 0.5424, 0.8443], ["O", 0.9365, 0.1636, 0.5533], ["Ti", 0.2537, 0.1239, 0.6178], ["Al", 0.6362, 0.1617, 0.9239], ["O", 0.3062, 0.7467, 0.5898], ["O", 0.741, 0.0141, 0.7588], ["O", 0.121, 0.9368, 0.5637], ["O", 0.5666, 0.2333, 0.9652], ["O", 0.1097, 0.2985, 0.8705], ["O", 0.1307, 0.1124, 0.9825], ["O", 0.2599, 0.4849, 0.8441], ["Ti", 0.0824, 0.6475, 0.9162], ["O", 0.9146, 0.8696, 0.7697], ["O", 0.7896, 0.861, 0.8421], ["O", 0.2788, 0.3055, 0.4866], ["Al", 0.3304, 0.7911, 0.9204], ["Ti", 0.5936, 0.8614, 0.6327], ["O", 0.5218, 0.0468, 0.5043], ["Al", 0.5658, 0.6516, 0.9232], ["Ti", 0.9457, 0.8012, 0.825], ["Al", 0.4854, 0.136, 0.8432], ["O", 0.5443, 0.0706, 0.8915], ["O", 0.6458, 0.5647, 0.8859], ["O", 0.0469, 0.5229, 0.4872], ["Al", 0.0821, 0.3772, 0.9193], ["Al", 0.9875, 0.1028, 0.6686], ["Ti", 0.505, 0.5792, 0.682], ["O", 0.9142, 0.3715, 0.5759], ["Al", 0.5828, 0.7691, 0.7541], ["O", 0.6898, 0.0193, 0.9476], ["O", 0.0792, 0.1194, 0.6208], ["O", 0.8301, 0.4155, 0.8568], ["O", 0.2238, 0.7175, 0.5009], ["O", 0.7465, 0.2037, 0.4883], ["Al", 0.0263, 0.2579, 0.5913], ["Ti", 0.0755, 0.5722, 0.7498], ["O", 0.7257, 0.4272, 0.5372], ["O", 0.5147, 0.9049, 0.7413], ["O", 0.7624, 0.8032, 0.4942], ["O", 0.6781, 0.5184, 0.7043], ["O", 0.0638, 0.6628, 0.81], ["O", 0.6001, 0.2215, 0.6647], ["Ti", 0.378, 0.6341, 0.5528], ["O", 0.1664, 0.2704, 0.7947], ["Al", 0.575, 0.0494, 0.7646], ["Al", 0.3316, 0.7057, 0.748], ["O", 0.8544, 0.3058, 0.7781], ["O", 0.2541, 0.0322, 0.7524], ["Ti", 0.7768, 0.4341, 0.7489], ["O", 0.8798, 0.3766, 0.4608], ["Al", 0.2489, 0.3234, 0.8403], ["O", 0.6642, 0.4109, 0.791], ["O", 0.3675, 0.0721, 0.5791], ["O", 0.1765, 0.2679, 0.5686], ["Ti", 0.9474, 0.4295, 0.6781], ["Ti", 0.7635, 0.7909, 0.5511], ["Al", 0.1775, 0.3161, 0.6821], ["O", 0.818, 0.6395, 0.8198], ["O", 0.8111, 0.642, 0.5663], ["O", 0.4232, 0.8712, 0.8834], ["O", 0.2562, 0.5136, 0.5421], ["O", 0.2888, 0.0341, 0.6644], ["O", 0.9022, 0.5359, 0.7322], ["O", 0.495, 0.8606, 0.9662], ["O", 0.0058, 0.503, 0.8986], ["O", 0.6228, 0.6939, 0.6585], ["O", 0.2134, 0.7126, 0.8861], ["Ti", 0.8129, 0.8978, 0.718], ["Ti", 0.7005, 0.7307, 0.8495], ["O", 0.0532, 0.3473, 0.6413], ["O", 0.4437, 0.281, 0.559], ["Ti", 0.9802, 0.9986, 0.5476], ["O", 0.0754, 0.7046, 0.7202], ["O", 0.0827, 0.1931, 0.7028], ["O", 0.2887, 0.2745, 0.7226], ["O", 0.3729, 0.3651, 0.9811], ["Al", 0.6534, 0.3719, 0.6688], ["O", 0.2428, 0.5842, 0.7651], ["O", 0.807, 0.3447, 0.6951], ["O", 0.8708, 0.8672, 0.9823], ["O", 0.1262, 0.1242, 0.4609], ["O", 0.2519, 0.8939, 0.9532], ["O", 0.4432, 0.8645, 0.6475], ["O", 0.6358, 0.7877, 0.9024], ["O", 0.0649, 0.6755, 0.5657], ["O", 0.654, 0.6015, 0.4604], ["O", 0.9666, 0.972, 0.4897], ["O", 0.6759, 0.2795, 0.887], ["Al", 0.6958, 0.1018, 0.6472], ["O", 0.8697, 0.1668, 0.8374], ["O", 0.7257, 0.7524, 0.7329], ["O", 0.8471, 0.1415, 0.6479], ["O", 0.8749, 0.7661, 0.6764], ["O", 0.6986, 0.9524, 0.6736], ["O", 0.7608, 0.4518, 0.9532], ["Al", 0.1288, 0.6061, 0.5225], ["Al", 0.028, 0.8091, 0.6806], ["Ti", 0.5165, 0.1106, 0.5601], ["O", 0.0002, 0.292, 0.955], ["Ti", 0.2932, 0.3461, 0.5404], ["O", 0.2995, 0.8157, 0.7099], ["O", 0.9639, 0.7061, 0.8799], ["O", 0.5089, 0.4424, 0.5022], ["O", 0.0026, 0.9452, 0.8385], ["Al", 0.7234, 0.4305, 0.8999], ["O", 0.482, 0.6549, 0.7374], ["Ti", 0.5674, 0.4018, 0.558], ["O", 0.4662, 0.6688, 0.5052], ["O", 0.604, 0.0321, 0.605], ["Ti", 0.7949, 0.2653, 0.5381]]}, "definitions": "The barrier for holes is the channel's valence edge less the insulator's, and that for electrons is the insulator's conduction edge less the channel's. By our own rule, the glass's valence edge passes over one filled level for every 20 anions, which in oxides usually puts it 0.2 to 0.7 eV under the highest, and with nitrogen can put it further. Its conduction edge passes over up to as many empty levels that are spread over fewer than ten atoms.", "run_times": ["r²SCAN and HSE06 on the channel's crystal in our DFT code (8 atoms): 40 s on 16 vCPUs (AMD EPYC).", "melt, quench and vibrations of the glass with PET-MAD, 6 runs (110 atoms): 818 to 1,363 s each on 4 vCPUs (Intel Xeon).", "r²SCAN relaxation of the glass in our DFT code, 6 runs (110 atoms): 114 to 442 s each on 16 vCPUs (AMD EPYC, Intel Xeon).", "levels of the glass in our DFT code, once with HSE06 and twice with dielectric-dependent PBE0, 6 runs (110 atoms): 258 to 387 s each on 16 vCPUs (AMD EPYC, Intel Xeon).", "melt and quench of the insulator on the channel with PET-MAD, 10 runs (236 atoms): 1,101 to 1,605 s each on 16 vCPUs (AMD EPYC).", "r²SCAN relaxation of the stack in our DFT code, 10 runs (236 atoms): 175 to 924 s each on 16 vCPUs (AMD EPYC, Intel Xeon)."]}